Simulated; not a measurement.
{"material": "amorphous Al₀.₉P₀.₁O₁.₆ on Ge", "family": "amorphous insulators on silicon, germanium and other cubic channels", "design": {"channel": "Ge", "host": "Al", "guest": "P", "share": 0.1, "nitrogen": 0}, "what": "one periodic stack of amorphous Al₀.₉P₀.₁O₁.₆ and Ge(001), with two interfaces", "formula": "Al52Ge88O109P6", "method": "A stack is periodic, with two abrupt interfaces on Ge(001), and has no native oxide, interlayer, hydrogen or fixed charge. The insulator has just enough extra anions to take the electrons of the faces' cut bonds. The insulator was melted and quenched between the faces by the learned potential PET-MAD, with every mass set to 25 u, under restraints that keep the channel whole, its back bonds free of anions, the anions apart and the film unpolarised. Then r²SCAN relaxed it for up to about eight steps at one k-point, with the channel's inner planes held, and lined up the two sides by the potentials at their atoms. The insulator's edges are medians over 6 cells of the glass alone, which PET-MAD quenched and r²SCAN relaxed. They are from PBE0 with 1/ε∞ of exact exchange, in one snapshot of PET-MAD's zero-point and 300 K vibrations. The channel's edges are HSE06's at r²SCAN's lattice, with the valence edge raised as spin–orbit coupling raises r²SCAN's. The code is our DFT code, but for the channel's lattice and spin–orbit shift and the glass's ε∞, which are VASP's.", "check_against_measurements": {"summary": "This method failed its check, against internal photoemission from one group on 12 channels and photoemission from seven groups on silicon. Between channels, a change in the insulator's conduction edge over the channel's valence edge was 0.68 eV off (root mean square), where 0.5 was allowed and predicting no change gives 0.70. A change of insulator was 0.69 eV off for electrons, against 0.64, and 0.87 for holes, against 0.92. Without silica, both were about twice as far off as predicting no change. Against internal photoemission, the conduction edges of insulators other than silica lay 0.5 eV too low on silicon, on average, and 0.5 eV too high on germanium. Barriers for holes were 0.7 eV too high on average, and Al₂O₃'s and HfO₂'s on silicon 0.9 to 2.3 eV too high. Nine of the alloy channels weren't compared, SiGe among them. The channel's gap, which the barrier for electrons subtracts, is unchecked, as are the density, the permittivity and the bonds.", "properties": {}}, "caveats": ["The potential feels no long-range field, and it sets where the ions near the interface end up, and so the interface's dipole. Melting eight pairs again in r²SCAN moved their mean barriers by up to 0.7 eV, and the standard errors leave that out.", "A stack has a gap if r²SCAN gives it over 0.3 eV at its one k-point. The others are averaged in, and the mean is unsound if they are the majority.", "By our own rule, a cell is partly crystallised if its cations' strongest Bragg peak is over half a perfect crystal's. Glassy ones have 0.15 to 0.4 of it, and some lie between.", "The hybrid's gaps of these glasses can miss those of real films by about 2 eV either way. Silica's is 9.9 eV against a measured 8.9 (Afanas'ev and Stesmans, 2000)."], "against_photoemission": "This very pair wasn't compared. In the check's Al₂O₃ on Ge, the insulator's conduction edge over the channel's valence edge is 0.58 eV above one group's measured value, and the barrier for holes is 0.48 eV above what follows from that group's gap of the insulator. This design may miss by another amount.", "this_stack": {"electron_barrier_ev": 3.266, "hole_barrier_ev": 3.697, "r2scan_gap_at_one_k_point_ev": 0.348}, "mean_of_all_stacks": {"electron_barrier_ev": 2.834, "hole_barrier_ev": 4.129, "percent_with_a_gap": 90.0}, "partly_crystallised": false, "strongest_bragg_peak_of_the_cations": 0.151, "mean_atom_of_the_channel_faces": {"bonds_to_insulator_anions": 1.938, "bonds_to_insulator_cations": 0.0, "bonds_along_the_face": 0.0, "share_with_under_four_bonds": 0.062}, "largest_force_left_ev_angstrom": 0.265, "quench_ps": 13.8, "structure_from_learned_potential": {"lattice_angstrom": [[11.361, 0.0, 0.0], [0.0, 11.361, 0.0], [0.0, 0.0, 32.827]], "sites_fractional": [["Ge", 0.993, 0.9574, 0.4419], ["Ge", 0.2768, 0.286, 0.4415], ["Ge", 0.0209, 0.5045, 0.4329], ["Ge", 0.2421, 0.711, 0.4363], ["Ge", 0.5155, 0.0282, 0.4352], ["Ge", 0.7316, 0.2385, 0.4356], ["Ge", 0.4995, 0.4854, 0.4275], ["Ge", 0.7759, 0.7434, 0.4424], ["Ge", 0.1316, 0.3672, 0.3911], ["Ge", 0.3695, 0.1316, 0.3938], ["Ge", 0.1323, 0.863, 0.3938], ["Ge", 0.3812, 0.6232, 0.3879], ["Ge", 0.6327, 0.3692, 0.3864], ["Ge", 0.8812, 0.1146, 0.3982], ["Ge", 0.6312, 0.8724, 0.3974], ["Ge", 0.8812, 0.6178, 0.3911], ["Ge", 0.9992, 0.2431, 0.35], ["Ge", 0.2494, 0.9991, 0.3499], ["Ge", 0.001, 0.7504, 0.3477], ["Ge", 0.25, 0.4984, 0.3465], ["Ge", 0.4967, 0.2474, 0.3467], ["Ge", 0.7529, 0.9977, 0.3503], ["Ge", 0.5059, 0.7553, 0.3487], ["Ge", 0.7533, 0.5013, 0.3465], ["Ge", 0.125, 0.125, 0.3028], ["Ge", 0.375, 0.375, 0.3028], ["Ge", 0.125, 0.625, 0.3028], ["Ge", 0.375, 0.875, 0.3028], ["Ge", 0.625, 0.125, 0.3028], ["Ge", 0.875, 0.375, 0.3028], ["Ge", 0.625, 0.625, 0.3028], ["Ge", 0.875, 0.875, 0.3028], ["Ge", 0.0, 0.0, 0.2596], ["Ge", 0.25, 0.25, 0.2596], ["Ge", 0.0, 0.5, 0.2596], ["Ge", 0.25, 0.75, 0.2596], ["Ge", 0.5, 0.0, 0.2596], ["Ge", 0.75, 0.25, 0.2596], ["Ge", 0.5, 0.5, 0.2596], ["Ge", 0.75, 0.75, 0.2596], ["Ge", 0.125, 0.375, 0.2163], ["Ge", 0.375, 0.125, 0.2163], ["Ge", 0.125, 0.875, 0.2163], ["Ge", 0.375, 0.625, 0.2163], ["Ge", 0.625, 0.375, 0.2163], ["Ge", 0.875, 0.125, 0.2163], ["Ge", 0.625, 0.875, 0.2163], ["Ge", 0.875, 0.625, 0.2163], ["Ge", 0.0, 0.25, 0.173], ["Ge", 0.25, 0.0, 0.173], ["Ge", 0.0, 0.75, 0.173], ["Ge", 0.25, 0.5, 0.173], ["Ge", 0.5, 0.25, 0.173], ["Ge", 0.75, 0.0, 0.173], ["Ge", 0.5, 0.75, 0.173], ["Ge", 0.75, 0.5, 0.173], ["Ge", 0.125, 0.125, 0.1298], ["Ge", 0.375, 0.375, 0.1298], ["Ge", 0.125, 0.625, 0.1298], ["Ge", 0.375, 0.875, 0.1298], ["Ge", 0.625, 0.125, 0.1298], ["Ge", 0.875, 0.375, 0.1298], ["Ge", 0.625, 0.625, 0.1298], ["Ge", 0.875, 0.875, 0.1298], ["Ge", 0.9968, 0.0048, 0.0867], ["Ge", 0.2512, 0.2528, 0.0852], ["Ge", 0.0055, 0.4952, 0.0879], ["Ge", 0.2564, 0.7446, 0.0906], ["Ge", 0.5079, 0.9984, 0.0876], ["Ge", 0.7527, 0.2493, 0.0843], ["Ge", 0.5081, 0.4992, 0.086], ["Ge", 0.7497, 0.7507, 0.0854], ["Ge", 0.1344, 0.3872, 0.041], ["Ge", 0.3933, 0.1343, 0.047], ["Ge", 0.1387, 0.8794, 0.0534], ["Ge", 0.3902, 0.6393, 0.0474], ["Ge", 0.6404, 0.3857, 0.0402], ["Ge", 0.8703, 0.1188, 0.0387], ["Ge", 0.6408, 0.8917, 0.0419], ["Ge", 0.8822, 0.6203, 0.0476], ["Ge", 0.9883, 0.2729, 0.0016], ["Ge", 0.2709, 0.9957, 0.0124], ["Ge", 0.0244, 0.7448, 0.0144], ["Ge", 0.2855, 0.5098, 0.0018], ["Ge", 0.4882, 0.2821, 0.0018], ["Ge", 0.7055, 0.0473, 0.9902], ["Ge", 0.4828, 0.7912, 0.0045], ["Ge", 0.788, 0.4964, 0.9959], ["Al", 0.2236, 0.6302, 0.5231], ["O", 0.7985, 0.2208, 0.6648], ["Al", 0.3522, 0.5461, 0.8975], ["O", 0.8531, 0.8011, 0.7304], ["O", 0.161, 0.3876, 0.7516], ["O", 0.8509, 0.9287, 0.8718], ["O", 0.779, 0.017, 0.7779], ["O", 0.8319, 0.266, 0.9031], ["Al", 0.5092, 0.4759, 0.5173], ["Al", 0.326, 0.8689, 0.6625], ["P", 0.7427, 0.6204, 0.826], ["Al", 0.9253, 0.8914, 0.6877], ["Al", 0.5451, 0.7447, 0.9083], ["Al", 0.2049, 0.9158, 0.8778], ["Al", 0.485, 0.2831, 0.9017], ["O", 0.0771, 0.8733, 0.5674], ["O", 0.1946, 0.5852, 0.8908], ["Al", 0.5427, 0.9565, 0.5226], ["Al", 0.2555, 0.3888, 0.5303], ["Al", 0.1613, 0.7667, 0.7382], ["O", 0.1713, 0.1758, 0.7307], ["O", 0.6623, 0.8651, 0.5051], ["Al", 0.4828, 0.1625, 0.7232], ["O", 0.0054, 0.2609, 0.7964], ["O", 0.6709, 0.9441, 0.6068], ["O", 0.0069, 0.3496, 0.695], ["O", 0.0452, 0.6839, 0.5203], ["O", 0.0653, 0.8716, 0.8581], ["Al", 0.0965, 0.0979, 0.9393], ["O", 0.4051, 0.2922, 0.7343], ["O", 0.4191, 0.807, 0.7936], ["O", 0.8547, 0.8478, 0.5467], ["Al", 0.7207, 0.3698, 0.6689], ["Al", 0.6473, 0.2285, 0.5174], ["O", 0.0318, 0.2384, 0.9503], ["Al", 0.1119, 0.3247, 0.8279], ["O", 0.2846, 0.1016, 0.6175], ["O", 0.4574, 0.9222, 0.6427], ["O", 0.6844, 0.7395, 0.5689], ["O", 0.1422, 0.4931, 0.5372], ["O", 0.0799, 0.1828, 0.6248], ["Al", 0.4948, 0.0224, 0.8666], ["O", 0.2372, 0.2418, 0.8316], ["P", 0.158, 0.7876, 0.59], ["O", 0.9193, 0.8599, 0.9974], ["Al", 0.0031, 0.8338, 0.5201], ["O", 0.5252, 0.1573, 0.5969], ["P", 0.9494, 0.9166, 0.8395], ["P", 0.7374, 0.7797, 0.5293], ["Al", 0.5528, 0.8263, 0.6028], ["O", 0.0897, 0.6921, 0.6128], ["O", 0.9914, 0.9836, 0.9404], ["O", 0.9809, 0.5251, 0.7394], ["Al", 0.8202, 0.9045, 0.6004], ["Al", 0.4672, 0.9407, 0.7772], ["Al", 0.1959, 0.6847, 0.9343], ["O", 0.503, 0.6114, 0.746], ["O", 0.7087, 0.4555, 0.625], ["Al", 0.068, 0.5126, 0.8721], ["O", 0.5855, 0.3744, 0.6961], ["Al", 0.9928, 0.6994, 0.6527], ["Al", 0.945, 0.356, 0.9161], ["Al", 0.3665, 0.6248, 0.7175], ["O", 0.682, 0.5111, 0.8438], ["O", 0.3071, 0.5717, 0.9523], ["O", 0.9614, 0.5529, 0.6643], ["O", 0.6386, 0.08, 0.5341], ["O", 0.0631, 0.6946, 0.775], ["O", 0.364, 0.3758, 0.9995], ["O", 0.7177, 0.2656, 0.5679], ["Al", 0.4624, 0.2936, 0.579], ["Al", 0.5732, 0.5378, 0.6093], ["Al", 0.9143, 0.7187, 0.7716], ["O", 0.3586, 0.5087, 0.5272], ["P", 0.9414, 0.4678, 0.6999], ["O", 0.1027, 0.486, 0.8201], ["Al", 0.7791, 0.1363, 0.7113], ["O", 0.237, 0.6204, 0.7462], ["Al", 0.6638, 0.1097, 0.7918], ["Al", 0.4356, 0.0737, 0.6303], ["Al", 0.2806, 0.1298, 0.8616], ["O", 0.2844, 0.7278, 0.4864], ["O", 0.6342, 0.1528, 0.7393], ["O", 0.957, 0.468, 0.4784], ["O", 0.2761, 0.3134, 0.6642], ["O", 0.2994, 0.3075, 0.576], ["O", 0.5277, 0.2666, 0.9517], ["O", 0.2303, 0.2846, 0.4921], ["O", 0.7548, 0.5759, 0.9536], ["Al", 0.5032, 0.4418, 0.74], ["O", 0.5133, 0.3145, 0.5282], ["O", 0.524, 0.4093, 0.7907], ["Al", 0.9902, 0.5323, 0.5258], ["O", 0.7017, 0.7554, 0.9053], ["Al", 0.118, 0.5396, 0.7682], ["O", 0.4768, 0.8915, 0.5631], ["O", 0.8828, 0.4857, 0.5595], ["O", 0.838, 0.6522, 0.8569], ["O", 0.2282, 0.8217, 0.9179], ["O", 0.3712, 0.8947, 0.9905], ["O", 0.8922, 0.841, 0.4582], ["O", 0.3195, 0.7584, 0.6971], ["Al", 0.5547, 0.4235, 0.8406], ["O", 0.5422, 0.8949, 0.8924], ["O", 0.886, 0.8151, 0.6399], ["O", 0.1802, 0.9097, 0.7567], ["O", 0.5382, 0.0411, 0.8127], ["O", 0.5222, 0.7228, 0.9609], ["Al", 0.7292, 0.2069, 0.872], ["O", 0.8943, 0.3861, 0.9785], ["O", 0.4005, 0.3802, 0.4491], ["O", 0.3965, 0.046, 0.7455], ["O", 0.6124, 0.5023, 0.5578], ["O", 0.6589, 0.0691, 0.8827], ["O", 0.5642, 0.5357, 0.4725], ["O", 0.749, 0.2955, 0.4847], ["O", 0.4545, 0.9832, 0.4807], ["O", 0.7923, 0.9868, 0.6977], ["O", 0.9046, 0.1758, 0.7397], ["O", 0.9767, 0.0405, 0.8233], ["P", 0.9061, 0.8866, 0.9509], ["O", 0.3305, 0.9814, 0.8518], ["O", 0.1729, 0.0698, 0.8953], ["Al", 0.2241, 0.246, 0.6187], ["O", 0.9015, 0.8341, 0.8074], ["O", 0.2489, 0.9931, 0.6827], ["O", 0.0525, 0.7837, 0.6939], ["Al", 0.745, 0.9064, 0.7424], ["Al", 0.8259, 0.6487, 0.9114], ["O", 0.4802, 0.4024, 0.619], ["O", 0.1464, 0.5895, 0.4479], ["O", 0.4185, 0.1529, 0.8863], ["O", 0.8451, 0.0654, 0.6005], ["O", 0.2532, 0.7251, 0.5666], ["O", 0.6044, 0.2993, 0.8687], ["O", 0.534, 0.6794, 0.6237], ["Al", 0.9303, 0.139, 0.6376], ["O", 0.4694, 0.1746, 0.6709], ["O", 0.7762, 0.6862, 0.4977], ["O", 0.8086, 0.6082, 0.7854], ["O", 0.2106, 0.8737, 0.6233], ["O", 0.9477, 0.5227, 0.9078], ["Al", 0.2369, 0.0319, 0.734], ["O", 0.3906, 0.4811, 0.6997], ["O", 0.6132, 0.1438, 0.4543], ["Al", 0.7514, 0.4227, 0.5719], ["O", 0.6446, 0.7125, 0.8184], ["Al", 0.8969, 0.1416, 0.7939], ["O", 0.9229, 0.77, 0.9296], ["Al", 0.1545, 0.0308, 0.6412], ["Al", 0.706, 0.9159, 0.8936], ["Al", 0.6835, 0.1054, 0.5856], ["O", 0.5991, 0.8662, 0.7529], ["Al", 0.0412, 0.2677, 0.7426], ["O", 0.7646, 0.1984, 0.819], ["Al", 0.2563, 0.3106, 0.7192], ["O", 0.183, 0.0842, 0.9824], ["O", 0.4527, 0.6486, 0.8843], ["Al", 0.5418, 0.7298, 0.778], ["O", 0.777, 0.94, 0.9484], ["O", 0.0045, 0.0152, 0.6637], ["Al", 0.4385, 0.3512, 0.6692], ["O", 0.048, 0.9584, 0.4916], ["O", 0.4244, 0.4162, 0.8813], ["O", 0.0644, 0.355, 0.8797], ["O", 0.81, 0.4418, 0.7042], ["O", 0.1117, 0.6701, 0.9792]]}, "structure_after_r2scan": {"lattice_angstrom": [[11.361, 0.0, 0.0], [0.0, 11.361, 0.0], [0.0, 0.0, 32.827]], "sites_fractional": [["Ge", 0.9822, 0.9586, 0.4359], ["Ge", 0.2666, 0.2812, 0.4376], ["Ge", 0.0033, 0.5047, 0.429], ["Ge", 0.2303, 0.7116, 0.4352], ["Ge", 0.5039, 0.0185, 0.4308], ["Ge", 0.719, 0.2335, 0.4344], ["Ge", 0.491, 0.4843, 0.4276], ["Ge", 0.7634, 0.7528, 0.4313], ["Ge", 0.124, 0.3696, 0.3891], ["Ge", 0.3634, 0.13, 0.3909], ["Ge", 0.1323, 0.8684, 0.3916], ["Ge", 0.3747, 0.6238, 0.388], ["Ge", 0.6252, 0.3699, 0.386], ["Ge", 0.8761, 0.123, 0.3961], ["Ge", 0.616, 0.8722, 0.3911], ["Ge", 0.8685, 0.6154, 0.3863], ["Ge", 0.9967, 0.2443, 0.3482], ["Ge", 0.2477, 0.9991, 0.3474], ["Ge", 0.9997, 0.7485, 0.3477], ["Ge", 0.2481, 0.4975, 0.3466], ["Ge", 0.4939, 0.2465, 0.3463], ["Ge", 0.7503, 0.9987, 0.3495], ["Ge", 0.498, 0.7492, 0.3462], ["Ge", 0.7459, 0.4955, 0.3443], ["Ge", 0.125, 0.125, 0.3028], ["Ge", 0.375, 0.375, 0.3028], ["Ge", 0.125, 0.625, 0.3028], ["Ge", 0.375, 0.875, 0.3028], ["Ge", 0.625, 0.125, 0.3028], ["Ge", 0.875, 0.375, 0.3028], ["Ge", 0.625, 0.625, 0.3028], ["Ge", 0.875, 0.875, 0.3028], ["Ge", 0.0, 0.0, 0.2596], ["Ge", 0.25, 0.25, 0.2596], ["Ge", 0.0, 0.5, 0.2596], ["Ge", 0.25, 0.75, 0.2596], ["Ge", 0.5, 0.0, 0.2596], ["Ge", 0.75, 0.25, 0.2596], ["Ge", 0.5, 0.5, 0.2596], ["Ge", 0.75, 0.75, 0.2596], ["Ge", 0.125, 0.375, 0.2163], ["Ge", 0.375, 0.125, 0.2163], ["Ge", 0.125, 0.875, 0.2163], ["Ge", 0.375, 0.625, 0.2163], ["Ge", 0.625, 0.375, 0.2163], ["Ge", 0.875, 0.125, 0.2163], ["Ge", 0.625, 0.875, 0.2163], ["Ge", 0.875, 0.625, 0.2163], ["Ge", 0.0, 0.25, 0.173], ["Ge", 0.25, 0.0, 0.173], ["Ge", 0.0, 0.75, 0.173], ["Ge", 0.25, 0.5, 0.173], ["Ge", 0.5, 0.25, 0.173], ["Ge", 0.75, 0.0, 0.173], ["Ge", 0.5, 0.75, 0.173], ["Ge", 0.75, 0.5, 0.173], ["Ge", 0.125, 0.125, 0.1298], ["Ge", 0.375, 0.375, 0.1298], ["Ge", 0.125, 0.625, 0.1298], ["Ge", 0.375, 0.875, 0.1298], ["Ge", 0.625, 0.125, 0.1298], ["Ge", 0.875, 0.375, 0.1298], ["Ge", 0.625, 0.625, 0.1298], ["Ge", 0.875, 0.875, 0.1298], ["Ge", 0.9963, 0.0047, 0.0861], ["Ge", 0.2479, 0.2543, 0.0852], ["Ge", 0.004, 0.4947, 0.0871], ["Ge", 0.252, 0.7477, 0.0898], ["Ge", 0.5045, 0.0005, 0.087], ["Ge", 0.7503, 0.2498, 0.084], ["Ge", 0.5057, 0.5006, 0.0856], ["Ge", 0.7471, 0.7509, 0.0853], ["Ge", 0.1284, 0.3831, 0.0383], ["Ge", 0.384, 0.1327, 0.0456], ["Ge", 0.1337, 0.8789, 0.0497], ["Ge", 0.3836, 0.6376, 0.0462], ["Ge", 0.6335, 0.3824, 0.0385], ["Ge", 0.8627, 0.1143, 0.0381], ["Ge", 0.6343, 0.889, 0.0409], ["Ge", 0.8751, 0.6162, 0.0465], ["Ge", 0.9787, 0.2676, 0.9998], ["Ge", 0.2682, 0.9929, 0.0082], ["Ge", 0.0146, 0.7407, 0.0132], ["Ge", 0.2833, 0.503, 0.0007], ["Ge", 0.481, 0.2775, 0.9998], ["Ge", 0.697, 0.0454, 0.9909], ["Ge", 0.4754, 0.7882, 0.0028], ["Ge", 0.7805, 0.492, 0.9939], ["Al", 0.2242, 0.6079, 0.527], ["O", 0.7737, 0.2042, 0.6665], ["Al", 0.3377, 0.5368, 0.8985], ["O", 0.8271, 0.7861, 0.7292], ["O", 0.1379, 0.3809, 0.7492], ["O", 0.8293, 0.9264, 0.8696], ["O", 0.7541, 0.0123, 0.771], ["O", 0.8158, 0.2608, 0.8997], ["Al", 0.4986, 0.4627, 0.5187], ["Al", 0.3061, 0.855, 0.6613], ["P", 0.7147, 0.6049, 0.8247], ["Al", 0.8993, 0.8763, 0.6874], ["Al", 0.5296, 0.7344, 0.9072], ["Al", 0.181, 0.9069, 0.8742], ["Al", 0.4658, 0.2684, 0.9024], ["O", 0.0648, 0.8596, 0.5652], ["O", 0.1812, 0.5748, 0.8894], ["Al", 0.5279, 0.9425, 0.5188], ["Al", 0.2425, 0.3703, 0.5292], ["Al", 0.12, 0.7577, 0.7409], ["O", 0.1515, 0.168, 0.7275], ["O", 0.6526, 0.8636, 0.4989], ["Al", 0.4582, 0.1474, 0.7236], ["O", 0.9852, 0.2554, 0.795], ["O", 0.6478, 0.9204, 0.6006], ["O", 0.9839, 0.3387, 0.6932], ["O", 0.021, 0.6657, 0.5204], ["O", 0.0418, 0.8609, 0.8535], ["Al", 0.0823, 0.0881, 0.937], ["O", 0.383, 0.2769, 0.7338], ["O", 0.3878, 0.7893, 0.7891], ["O", 0.836, 0.8423, 0.5457], ["Al", 0.698, 0.3527, 0.6709], ["Al", 0.6309, 0.2201, 0.5194], ["O", 0.0171, 0.228, 0.9483], ["Al", 0.0928, 0.315, 0.8274], ["O", 0.2602, 0.0885, 0.6165], ["O", 0.4328, 0.9114, 0.6374], ["O", 0.6738, 0.6989, 0.552], ["O", 0.131, 0.4774, 0.5343], ["O", 0.0548, 0.1669, 0.6246], ["Al", 0.4755, 0.0129, 0.8665], ["O", 0.2171, 0.2301, 0.8277], ["P", 0.139, 0.7738, 0.5903], ["O", 0.9019, 0.8483, 0.9958], ["Al", 0.9834, 0.8124, 0.5223], ["O", 0.5031, 0.141, 0.5958], ["P", 0.9246, 0.9086, 0.8371], ["P", 0.729, 0.7748, 0.5213], ["Al", 0.5212, 0.8163, 0.6007], ["O", 0.0654, 0.6796, 0.6113], ["O", 0.9781, 0.9738, 0.9401], ["O", 0.9591, 0.5179, 0.7372], ["Al", 0.7993, 0.8911, 0.6001], ["Al", 0.439, 0.9264, 0.7786], ["Al", 0.1787, 0.6776, 0.9324], ["O", 0.4755, 0.5946, 0.7438], ["O", 0.6927, 0.4367, 0.6256], ["Al", 0.054, 0.5032, 0.8713], ["O", 0.559, 0.3688, 0.6952], ["Al", 0.9703, 0.6851, 0.6524], ["Al", 0.9277, 0.3494, 0.9156], ["Al", 0.3384, 0.6101, 0.716], ["O", 0.6584, 0.4937, 0.8418], ["O", 0.2924, 0.5724, 0.9515], ["O", 0.9369, 0.5385, 0.6621], ["O", 0.6166, 0.0698, 0.5321], ["O", 0.0313, 0.6823, 0.777], ["O", 0.3662, 0.3776, 0.9874], ["O", 0.7011, 0.2488, 0.5682], ["Al", 0.4419, 0.2791, 0.5791], ["Al", 0.5601, 0.521, 0.6093], ["Al", 0.8825, 0.7058, 0.7724], ["O", 0.3468, 0.4926, 0.5283], ["P", 0.9185, 0.4561, 0.6989], ["O", 0.0844, 0.4758, 0.8188], ["Al", 0.7566, 0.1163, 0.7146], ["O", 0.2041, 0.6199, 0.742], ["Al", 0.6405, 0.0975, 0.7914], ["Al", 0.4103, 0.0646, 0.6306], ["Al", 0.2599, 0.1199, 0.8588], ["O", 0.2671, 0.694, 0.4854], ["O", 0.6083, 0.145, 0.739], ["O", 0.9528, 0.4587, 0.4752], ["O", 0.2559, 0.2995, 0.6619], ["O", 0.279, 0.2896, 0.5745], ["O", 0.5204, 0.2419, 0.9505], ["O", 0.2215, 0.2742, 0.4882], ["O", 0.7403, 0.5654, 0.9508], ["Al", 0.4738, 0.4269, 0.7411], ["O", 0.4933, 0.3009, 0.5277], ["O", 0.4903, 0.3998, 0.7919], ["Al", 0.9769, 0.5155, 0.5249], ["O", 0.6854, 0.7494, 0.9035], ["Al", 0.0935, 0.5301, 0.7675], ["O", 0.4595, 0.8655, 0.5559], ["O", 0.8699, 0.4591, 0.5567], ["O", 0.8113, 0.64, 0.8544], ["O", 0.2078, 0.813, 0.9137], ["O", 0.3684, 0.8931, 0.9854], ["O", 0.8591, 0.8719, 0.4217], ["O", 0.3219, 0.7281, 0.6852], ["Al", 0.5269, 0.4119, 0.8417], ["O", 0.5224, 0.8838, 0.8906], ["O", 0.864, 0.8002, 0.6384], ["O", 0.1496, 0.9012, 0.7541], ["O", 0.5169, 0.0262, 0.8119], ["O", 0.511, 0.7138, 0.9597], ["Al", 0.7086, 0.1985, 0.8713], ["O", 0.8864, 0.3811, 0.9751], ["O", 0.3869, 0.3779, 0.4435], ["O", 0.372, 0.0307, 0.7451], ["O", 0.6011, 0.4793, 0.5584], ["O", 0.6374, 0.0605, 0.8816], ["O", 0.5509, 0.5253, 0.474], ["O", 0.7243, 0.2863, 0.484], ["O", 0.4422, 0.9716, 0.4758], ["O", 0.7654, 0.9703, 0.6948], ["O", 0.8877, 0.1643, 0.7383], ["O", 0.9541, 0.0295, 0.8187], ["P", 0.89, 0.8786, 0.95], ["O", 0.308, 0.9715, 0.8474], ["O", 0.1473, 0.0601, 0.8903], ["Al", 0.1987, 0.2317, 0.6181], ["O", 0.8697, 0.8275, 0.8054], ["O", 0.2306, 0.9783, 0.6822], ["O", 0.0271, 0.7701, 0.6934], ["Al", 0.7175, 0.8904, 0.7406], ["Al", 0.81, 0.6424, 0.9094], ["O", 0.4602, 0.3891, 0.6182], ["O", 0.1059, 0.6217, 0.429], ["O", 0.3955, 0.1413, 0.885], ["O", 0.8184, 0.0512, 0.6016], ["O", 0.2366, 0.7098, 0.568], ["O", 0.5809, 0.2855, 0.8671], ["O", 0.526, 0.6672, 0.6173], ["Al", 0.9044, 0.1246, 0.6397], ["O", 0.4477, 0.1616, 0.6706], ["O", 0.7963, 0.7134, 0.4846], ["O", 0.7788, 0.5935, 0.7834], ["O", 0.1885, 0.8608, 0.6229], ["O", 0.9314, 0.5168, 0.9049], ["Al", 0.2132, 0.023, 0.7334], ["O", 0.353, 0.4601, 0.7015], ["O", 0.6075, 0.1277, 0.4462], ["Al", 0.7388, 0.4043, 0.5735], ["O", 0.6151, 0.6948, 0.8164], ["Al", 0.8776, 0.1385, 0.7929], ["O", 0.9048, 0.7654, 0.9264], ["Al", 0.131, 0.0191, 0.6423], ["Al", 0.6871, 0.9092, 0.8939], ["Al", 0.6608, 0.0879, 0.5848], ["O", 0.5726, 0.8515, 0.7521], ["Al", 0.0226, 0.2582, 0.7412], ["O", 0.7432, 0.1854, 0.8177], ["Al", 0.2374, 0.3088, 0.7176], ["O", 0.1853, 0.0778, 0.9753], ["O", 0.4417, 0.6337, 0.8827], ["Al", 0.5134, 0.7137, 0.776], ["O", 0.7625, 0.9354, 0.947], ["O", 0.981, 0.9991, 0.6634], ["Al", 0.4165, 0.3376, 0.669], ["O", 0.0062, 0.9212, 0.4861], ["O", 0.4041, 0.4031, 0.8827], ["O", 0.0487, 0.3461, 0.879], ["O", 0.7874, 0.4309, 0.7039], ["O", 0.0891, 0.6649, 0.9753]]}, "definitions": "The barrier for holes is the channel's valence edge less the insulator's, and that for electrons is the insulator's conduction edge less the channel's. By our own rule, the glass's valence edge passes over one filled level for every 20 anions, which in oxides usually puts it 0.2 to 0.7 eV under the highest, and with nitrogen can put it further. Its conduction edge passes over up to as many empty levels that are spread over fewer than ten atoms.", "run_times": ["r²SCAN and HSE06 on the channel's crystal in our DFT code (8 atoms): 44 s on 16 vCPUs (Intel Xeon).", "melt, quench and vibrations of the glass with PET-MAD, 6 runs (125 atoms): 2,635 to 2,903 s each on 4 vCPUs (AMD EPYC).", "r²SCAN relaxation of the glass in our DFT code, 6 runs (125 atoms): 137 to 441 s each on 16 vCPUs (AMD EPYC, Intel Xeon).", "levels of the glass in our DFT code, once with HSE06 and twice with dielectric-dependent PBE0, 6 runs (125 atoms): 183 to 365 s each on 16 vCPUs (AMD EPYC, Intel Xeon).", "melt and quench of the insulator on the channel with PET-MAD, 10 runs (255 atoms): 787 to 2,068 s each on 16 vCPUs (AMD EPYC, Intel Xeon).", "r²SCAN relaxation of the stack in our DFT code, 10 runs (255 atoms): 232 to 495 s each on 16 vCPUs (AMD EPYC, Intel Xeon)."]}